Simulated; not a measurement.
{"formula": "Ba2Te2S5", "space_group": "P-1", "property": "relaxed structure and formation energy", "method": {"name": "r²SCAN+rVV10", "program": "dft", "known_error": "On compounds with a large volume per atom in our tests, it missed measured formation enthalpies by 0.06 eV per atom and volumes by 1.7% on average. Its competing phases and elements may have used one too. Put on one zero, their energies agreed within 0.13 meV per atom in nine of ten, but about one magnetic run in fifty ended in another state."}, "notes": ["The values with spin–orbit coupling rest on a further run, with no atom moved. All the others leave it out.", "The hull is built from a list of measured and predicted phases of these elements, in the same method. Most of those were relaxed by a learned potential and then loosely by DFT, which in a few left the potential's cell as it was.", "A label such as S1 counts that element's sites, in the structure's order.", "The formation energy is relative to bcc Ba, trigonal Te and orthorhombic S₈.", "Our list of phases has no other structure of this formula, so none was compared.", "Without spin–orbit coupling, a narrow gap in r²SCAN+rVV10 of a compound of Sb, Te, Hg or Tl can be too wide as well as too narrow."], "values": {"formation_energy_eV_per_atom": -1.097, "energy_above_hull_meV_per_atom": 82, "cohesive_energy_eV_per_atom": 3.86, "band_gap_eV": 0.74, "gap_is_direct": false, "least_direct_gap_eV": 0.96, "density_g_per_cm3": 4.23, "volume_Å3_per_atom": 30.13, "magnetic_order": "none", "formation_energy_with_spin_orbit_eV_per_atom": -1.094, "band_gap_with_spin_orbit_eV": 0.75, "least_direct_gap_with_spin_orbit_eV": 0.96, "dimensions_of_bonding": 3, "is_polar": false, "nearest_neighbours_Å": {"Te–S": 2.39, "Ba–S": 3.19}, "neighbours": {"Ba": "7 S at 3.19 to 3.22 Å [1 more S at 4.07 Å]", "Te": "3 S (1 at 2.39, 1 at 2.40 and 1 at 2.67 Å)", "S1": "2 Te at 2.67 Å (180° apart) and 2 Ba at 3.21 Å", "S2": "1 Te at 2.40 Å and 3 Ba (1 at 3.19 and 2 at 3.22 Å)", "S3": "1 Te at 2.39 Å and 3 Ba (1 at 3.20 and 2 at 3.22 Å)"}, "lowest_mixture_of_other_formulas": [{"formula": "BaTeS3", "space_group": "Pnma", "share_of_atoms": 0.833, "formation_energy_eV_per_atom": -1.089, "structure_is_from": "the Materials Project"}, {"formula": "BaS", "space_group": "Fm-3m", "share_of_atoms": 0.111, "formation_energy_eV_per_atom": -2.448, "structure_is_from": "the Materials Project"}, {"formula": "Te", "share_of_atoms": 0.056}], "energy_above_that_mixture_meV_per_atom": 82}, "structure": {"cell": {"a": 5.632, "b": 6.392, "c": 8.345, "alpha": 68.1, "beta": 76.78, "gamma": 87.16}, "sites": [["Ba", "2i", 0.3455, 0.6521, 0.2206], ["Te", "2i", 0.2084, 0.9063, 0.7143], ["S", "1a", 0, 0, 0], ["S", "2i", 0.1877, 0.5847, 0.6336], ["S", "2i", 0.4119, 0.162, 0.1954]], "relaxed_in": "r²SCAN+rVV10", "before_relaxation": {"source": "a calculated one from the Alexandria database", "space_group": "P-1", "cell": {"a": 5.875, "b": 6.457, "c": 8.321, "alpha": 70.39, "beta": 77.85, "gamma": 86.35}, "sites": [["Ba", "2i", 0.3279, 0.6538, 0.2245], ["Te", "2i", 0.2144, 0.8915, 0.7218], ["S", "1a", 0, 0, 0], ["S", "2i", 0.1939, 0.5645, 0.6435], ["S", "2i", 0.4186, 0.1681, 0.1853]]}}, "notes_on_the_results": {"notes": ["DFT reaches this structure both by itself and after a learned potential has taken the relaxation's first steps. No distortion of lower symmetry was looked for, except any that an order of spins or orbitals brings, so the crystal may be unstable against one.", "Through its 7 S, Ba shares edges with 4 Ba and 2 Te, and corners with 5 Ba and 4 Te. Through its 3 S, Te shares edges with 2 Ba, and corners with 4 Ba and 1 Te (Te–S–Te 180°).", "No moments survive from a start with parallel spins.", "The band gap is indirect, from a point near k = (0.51, 0.17, 0.25) to the zone-boundary point k = (0, 0.5, 0.5). The least direct gap lies at a point near k = (−0.4, 0.49, 0.32). Here k is in the reciprocal axes of the conventional cell."]}, "run_times": {"relaxation_and_ground_state": ["The learned potential PET-MAD, first guess at the structure, which DFT may not use (9 atoms): 14 s on 4 vCPUs (Intel Xeon).", "r²SCAN+rVV10 single point, 2 runs (9 atoms): 8 s (40 k-points, spin-polarised) and 11 s (160 k-points) on 16 vCPUs (AMD EPYC).", "r²SCAN+rVV10 single point, 2 runs (9 atoms): 13 s (48 k-points) and 24 s (36 k-points, spin-polarised) on 4 vCPUs (Intel Xeon).", "r²SCAN+rVV10 relaxation, 3 runs (9 atoms): from 8 s (36 k-points, 7 steps) to 17 s (75 k-points, 10 steps) on 16 vCPUs (AMD EPYC), summing to 34 s.", "r²SCAN+rVV10 single point with band energies, 2 runs (9 atoms, 96 k-points): 12 s (bands at 45 k-points) and 17 s (bands at 276 k-points) on 16 vCPUs (AMD EPYC).", "r²SCAN+rVV10+SOC single point with band energies (9 atoms, 48 k-points, bands at 17 k-points): 13 s on 16 vCPUs (AMD EPYC).", "Together these used 29 vCPU-minutes."]}}